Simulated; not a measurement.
{"material": "Fm-3m TiC(100) on I4/mcm Pt₃Ge(211)", "family": "joints between two conductors", "design": {"substrate": "Pt3Ge", "film": "TiC", "fit": 1}, "method": "One abrupt interface between two stoichiometric slabs in vacuum, at 0 K, with the film strained to the substrate. Indices are on the axes of each space group's standard setting. Each crystal was relaxed beforehand in r²SCAN+rVV10 in VASP. The learned potential PET-MAD ranked its faces and endings, and with D3 chose the arrangement, and but for magnetic metals and some other magnets set the film's thinning and inner displacements and each slab's far face, which DFT holds as they are. r²SCAN+rVV10 in our DFT code (PAW, 480 eV, dipole correction) relaxed up to 6 Å on each side of the interface, and the same atoms of each slab alone, for up to three pairs of endings. The values are those of the pair with the highest work of separation less the cost of its two cuts, which is the potential's less what the bare slabs gain in DFT.", "check_against_measurements": {"summary": "The works were compared with published values for 30 pairs. The 6 pairs of solid elements, whose values rest on estimated surface energies, were 0.27 J/m² off (root mean square), but the 24 of a metal on a carbide, nitride or boride, mostly measured as liquid drops and then raised by 28% (the median by which the solid metals' calculated surface energies exceed their liquids' measured surface tensions), were 1.3 J/m² too high on average, and their differences hardly beat predicting none (1.15 against 1.26 J/m²). The work functions of 41 faces, nearly all of elements, were 0.31 eV off, and 0.11 eV too low on average. Works between other compounds, and the distance, are unchecked. About a fifth of the library was added after this comparison: most of its magnets, ordered alloys and semimetals, every crystal of over 24 atoms, and those with Pr, Nd or a noble gas.", "properties": {"work of separation": {"bar": "missed, with an error in a change of 1.18 J/m², against a bar of 0.45 and 1.44 for predicting no change", "least_change_taken_as_resolved": "1.45 J/m²"}, "contact potential": {"bar": "missed, with an error in a change of 0.41 eV, against a bar of 0.30 and 0.82 for predicting no change", "least_change_taken_as_resolved": "0.45 eV"}}}, "warnings": ["Nothing tests how far the two crystals would react in time, or whether this interface could be grown. Other faces, endings or oxygen contents can give very different values."], "caution": "Some of these results are doubtful; see the notes after them.", "substrate": {"formula": "Pt3Ge", "space_group": "I4/mcm", "lattice_lengths_A": [5.519, 5.519, 7.98], "face": "(211)", "cells_in_the_ending": 1, "outer_planes_before_relaxing": "Pt₂Ge, Pt at 0.4 Å, Pt₂ at 0.9 Å, PtGe at 1.2 Å", "on_the_relaxed_bare_face": "each element's outermost atom lies at a depth of 0.0 Å for Ge and 0.2 Å for Pt", "bare_work_function_eV": 5.27}, "film": {"formula": "TiC", "space_group": "Fm-3m", "lattice_lengths_A": [4.326, 4.326, 4.326], "face": "(100)", "cells_in_the_ending": 1, "outer_planes_before_relaxing": "TiC, TiC at 2.2 Å", "on_the_relaxed_bare_face": "each element's outermost atom lies at a depth of 0.0 Å for C and 0.1 Å for Ti", "note": "The lattice lengths are the unstrained crystal's, and the bare levels the strained film's.", "bare_work_function_eV": 4.65}, "fit": "11 cells of TiC(100) on 2 of Pt₃Ge(211), with [012] along [1-31], in 103.1 Å² and 212 atoms; the film is strained by +1.2% and −1.1% in the plane and +0.2% along its normal", "values": {"work_of_separation_J_per_m2": 2.93, "shortest_distance_across_A": 2.0, "contact_potential_eV": -0.62}, "standard_errors": {}, "definitions": {"work_of_separation_J_per_m2": "The energy to part the interface into two relaxed slabs, with the film still strained.", "shortest_distance_across_A": "The shortest distance between an atom of the substrate and one of the film.", "contact_potential_eV": "The film's work function less the substrate's, on the bare faces that join."}, "search": ["the learned potential PET-MAD, with D3's dispersion, relaxed 32 placings, and has a work of separation of 3.29 J/m² for this one", "Pt₃Ge ends, before relaxing and in one cell of its face, in Pt₂Ge, Pt at 0.4 Å, Pt₂ at 0.9 Å, PtGe at 1.2 Å", "TiC ends, before relaxing and in one cell of its face, in TiC, TiC at 2.2 Å"], "other_endings": [], "bonding": "shortest distance across 2.00 Å (C–Ge, the film's atom first); contacts within 1.17 times their covalent radii and 0.7 Å of both atoms' shortest: C–Ge 1.9 per nm² at 2.00–2.07 Å, C–Pt 8.7 per nm² at 2.03–2.10 Å, Ti–Pt 3.9 per nm² at 2.71–3.45 Å, Ti–Ge 1.0 per nm² at 3.27 Å", "structure": {"cell_A": [[-2.605, 9.234, 0.0], [-11.162, 0.0, 0.0], [0.0, 0.0, 38.4]], "symbols": "Pt Ge Pt Pt Pt Pt Pt Ge Pt Ge Pt Pt Pt Pt Pt Ge Pt Ge Pt Pt Pt Pt Pt Ge Pt Ge Pt Pt Pt Pt Pt Ge Pt Ge Pt Pt Pt Pt Pt Ge Pt Ge Pt Pt Pt Pt Pt Ge Pt Ge Pt Pt Pt Pt Pt Ge Pt Ge Pt Pt Pt Pt Pt Ge Pt Ge Pt Pt Pt Pt Pt Ge Pt Ge Pt Pt Pt Pt Pt Ge Ti C Ti C Ti C Ti C Ti C Ti C Ti C Ti C Ti C Ti C Ti C Ti C Ti C Ti C Ti C Ti C Ti C Ti C Ti C Ti C Ti C Ti C Ti C Ti C Ti C Ti C Ti C Ti C Ti C Ti C Ti C Ti C Ti C Ti C Ti C Ti C Ti C Ti C Ti C Ti C Ti C Ti C Ti C Ti C Ti C Ti C Ti C Ti C Ti C Ti C Ti C Ti C Ti C Ti C Ti C Ti C Ti C Ti C Ti C Ti C Ti C Ti C Ti C Ti C Ti C Ti C", "substrate_atoms": 80, "positions_from_the_learned_potential_A": [[-4.03, 2.97, 7.84], [-2.53, 7.73, 7.61], [-5.02, 7.23, 7.84], [-1.35, 2.92, 7.95], [-3.97, 0.26, 8.23], [-2.89, 5.45, 8.51], [-1.19, 0.34, 8.71], [-5.53, 4.89, 8.19], [-6.83, 7.27, 9.91], [-2.7, 2.71, 9.95], [-5.23, 2.17, 10.11], [-4.06, 7.25, 10.36], [-6.63, 4.57, 10.47], [-2.99, 0.43, 10.86], [-3.92, 4.59, 11.06], [-8.09, 9.15, 11.01], [-1.32, 2.2, 12.27], [-5.43, 6.78, 12.31], [-2.28, 6.45, 12.36], [-4.09, 2.34, 12.61], [-3.97, 8.66, 12.96], [-5.73, 4.53, 13.15], [-6.74, 8.83, 13.29], [-2.67, 4.23, 13.51], [-4.01, 6.19, 14.46], [-5.75, 1.63, 14.4], [-2.5, 1.22, 14.87], [-6.82, 6.42, 15.13], [-4.14, 3.29, 15.31], [-3.18, 8.56, 15.56], [-1.32, 3.8, 15.58], [-6.01, 8.51, 16.04], [-5.94, 1.51, 16.93], [-2.79, 6.47, 16.83], [-5.01, 5.27, 16.86], [-3.48, 0.91, 17.96], [-7.27, 5.99, 17.93], [-2.6, 4.32, 18.0], [-4.62, 7.75, 17.97], [-4.91, 3.22, 18.09], [-9.61, 2.97, 7.84], [-8.11, 7.73, 7.61], [-10.6, 7.23, 7.84], [-6.93, 2.92, 7.95], [-9.55, 0.26, 8.23], [-8.47, 5.45, 8.51], [-6.77, 0.34, 8.71], [-11.11, 4.89, 8.19], [-12.41, 7.27, 9.91], [-8.28, 2.71, 9.95], [-10.81, 2.17, 10.11], [-9.64, 7.25, 10.36], [-12.21, 4.57, 10.47], [-8.57, 0.43, 10.86], [-9.5, 4.59, 11.06], [-13.67, 9.15, 11.01], [-6.9, 2.2, 12.27], [-11.01, 6.78, 12.31], [-7.86, 6.45, 12.36], [-9.67, 2.34, 12.61], [-9.55, 8.66, 12.96], [-11.36, 4.53, 13.14], [-12.37, 8.85, 13.36], [-8.19, 4.19, 13.38], [-9.6, 6.3, 14.42], [-11.24, 1.59, 14.37], [-8.23, 1.24, 15.01], [-12.19, 6.7, 15.15], [-9.69, 3.75, 15.3], [-8.5, 8.56, 15.42], [-6.94, 3.7, 15.56], [-11.08, 8.51, 16.41], [-10.63, 1.69, 16.7], [-9.4, 5.83, 16.78], [-11.57, 6.28, 17.93], [-8.29, 1.29, 18.03], [-13.11, 8.68, 18.05], [-9.64, 3.78, 18.05], [-9.14, 8.14, 17.98], [-1.37, 2.22, 18.01], [-5.42, 3.09, 30.69], [-5.0, 5.19, 30.79], [-5.0, 5.19, 28.6], [-5.42, 3.09, 28.62], [-5.42, 3.09, 26.46], [-4.99, 5.19, 26.47], [-5.0, 5.2, 24.31], [-5.42, 3.1, 24.3], [-5.43, 3.11, 22.17], [-5.0, 5.2, 22.12], [-4.99, 5.23, 20.05], [-5.41, 3.13, 20.0], [-7.99, 1.41, 30.69], [-7.57, 3.51, 30.79], [-7.57, 3.51, 28.6], [-7.99, 1.41, 28.62], [-7.99, 1.42, 26.46], [-7.56, 3.51, 26.47], [-7.57, 3.52, 24.3], [-7.99, 1.41, 24.29], [-7.98, 1.41, 22.14], [-7.55, 3.52, 22.1], [-7.55, 3.52, 20.02], [-7.98, 1.42, 20.02], [-1.12, 2.25, 30.69], [-11.86, 4.35, 30.79], [-11.86, 4.35, 28.6], [-1.12, 2.25, 28.62], [-1.12, 2.25, 26.46], [-11.86, 4.35, 26.47], [-11.86, 4.35, 24.31], [-1.12, 2.25, 24.31], [-1.11, 2.25, 22.2], [-11.86, 4.34, 22.14], [-11.85, 4.32, 20.07], [-1.08, 2.23, 20.04], [-3.69, 0.57, 30.69], [-3.27, 2.67, 30.79], [-3.27, 2.67, 28.6], [-3.69, 0.57, 28.62], [-3.69, 0.58, 26.46], [-3.27, 2.67, 26.47], [-3.27, 2.68, 24.32], [-3.7, 0.57, 24.3], [-3.71, 0.58, 22.17], [-3.27, 2.67, 22.18], [-3.25, 2.68, 20.19], [-3.7, 0.6, 20.0], [-8.87, 8.13, 30.69], [-5.84, 0.99, 30.79], [-5.84, 0.99, 28.6], [-8.87, 8.13, 28.62], [-8.87, 8.13, 26.46], [-5.84, 0.99, 26.47], [-5.85, 1.0, 24.3], [-8.87, 8.13, 24.29], [-8.88, 8.14, 22.14], [-5.84, 1.01, 22.11], [-5.84, 1.02, 20.0], [-8.88, 8.14, 20.01], [-13.16, 8.97, 30.69], [-10.14, 1.83, 30.79], [-10.14, 1.83, 28.6], [-13.17, 8.97, 28.62], [-13.17, 8.97, 26.46], [-10.14, 1.83, 26.47], [-10.13, 1.83, 24.31], [-13.16, 8.97, 24.31], [-13.16, 8.96, 22.17], [-10.13, 1.83, 22.14], [-10.17, 1.81, 20.07], [-13.16, 8.94, 20.07], [-4.57, 7.29, 30.69], [-1.55, 0.15, 30.79], [-1.55, 0.16, 28.6], [-4.57, 7.29, 28.62], [-4.57, 7.29, 26.46], [-1.54, 0.15, 26.47], [-1.55, 0.15, 24.31], [-4.58, 7.29, 24.29], [-4.59, 7.3, 22.16], [-1.55, 0.16, 22.15], [-1.54, 0.18, 20.09], [-4.59, 7.31, 20.0], [-7.14, 5.61, 30.69], [-6.72, 7.71, 30.79], [-6.72, 7.71, 28.6], [-7.14, 5.61, 28.62], [-7.14, 5.61, 26.46], [-6.72, 7.71, 26.47], [-6.73, 7.71, 24.3], [-7.15, 5.61, 24.28], [-7.15, 5.63, 22.13], [-6.73, 7.72, 22.11], [-6.73, 7.75, 20.02], [-7.15, 5.63, 19.96], [-11.44, 6.45, 30.69], [-11.02, 8.55, 30.79], [-11.02, 8.55, 28.6], [-11.44, 6.45, 28.62], [-11.44, 6.45, 26.46], [-11.02, 8.55, 26.47], [-11.01, 8.55, 24.3], [-11.44, 6.45, 24.29], [-11.44, 6.44, 22.16], [-11.02, 8.54, 22.12], [-11.04, 8.53, 20.05], [-11.45, 6.42, 20.0], [-2.85, 4.77, 30.69], [-2.43, 6.87, 30.79], [-2.43, 6.87, 28.6], [-2.85, 4.77, 28.62], [-2.85, 4.77, 26.46], [-2.42, 6.87, 26.47], [-2.43, 6.87, 24.31], [-2.85, 4.77, 24.3], [-2.84, 4.78, 22.18], [-2.43, 6.86, 22.13], [-2.45, 6.84, 20.07], [-2.84, 4.76, 20.04], [-9.71, 3.93, 30.69], [-9.29, 6.03, 30.79], [-9.29, 6.03, 28.6], [-9.71, 3.93, 28.62], [-9.71, 3.93, 26.46], [-9.29, 6.03, 26.47], [-9.29, 6.03, 24.3], [-9.71, 3.93, 24.3], [-9.7, 3.93, 22.15], [-9.29, 6.03, 22.11], [-9.31, 6.03, 20.02], [-9.7, 3.92, 20.05]], "relaxed_positions_A": [[-4.03, 2.97, 7.84], [-2.53, 7.73, 7.61], [-5.02, 7.23, 7.84], [-1.35, 2.92, 7.95], [-3.97, 0.26, 8.23], [-2.89, 5.45, 8.51], [-1.19, 0.34, 8.71], [-5.53, 4.89, 8.19], [-6.83, 7.27, 9.91], [-2.7, 2.71, 9.95], [-5.23, 2.17, 10.11], [-4.06, 7.25, 10.36], [-6.63, 4.57, 10.47], [-2.99, 0.43, 10.86], [-3.92, 4.59, 11.06], [-8.09, 9.15, 11.01], [-1.32, 2.2, 12.27], [-5.43, 6.78, 12.31], [-2.28, 6.45, 12.36], [-4.09, 2.34, 12.61], [-3.97, 8.66, 12.96], [-5.76, 4.52, 13.18], [-6.73, 8.85, 13.34], [-2.7, 4.24, 13.51], [-4.04, 6.2, 14.46], [-5.69, 1.54, 14.35], [-2.46, 1.28, 14.89], [-6.79, 6.43, 15.14], [-4.2, 3.31, 15.28], [-3.16, 8.55, 15.57], [-1.37, 3.82, 15.61], [-5.92, 8.5, 15.99], [-5.96, 1.52, 16.83], [-2.79, 6.44, 16.82], [-5.0, 5.26, 16.89], [-3.47, 0.88, 17.92], [-7.26, 5.95, 17.93], [-2.57, 4.33, 18.03], [-4.55, 7.79, 17.96], [-4.85, 3.16, 18.04], [-9.61, 2.97, 7.84], [-8.11, 7.73, 7.61], [-10.6, 7.23, 7.84], [-6.93, 2.92, 7.95], [-9.55, 0.26, 8.23], [-8.47, 5.45, 8.51], [-6.77, 0.34, 8.71], [-11.11, 4.89, 8.19], [-12.41, 7.27, 9.91], [-8.28, 2.71, 9.95], [-10.81, 2.17, 10.11], [-9.64, 7.25, 10.36], [-12.21, 4.57, 10.47], [-8.57, 0.43, 10.86], [-9.5, 4.59, 11.06], [-13.67, 9.15, 11.01], [-6.9, 2.2, 12.27], [-11.01, 6.78, 12.31], [-7.86, 6.45, 12.36], [-9.67, 2.34, 12.61], [-9.55, 8.66, 12.96], [-11.39, 4.52, 13.16], [-12.37, 8.86, 13.4], [-8.2, 4.19, 13.42], [-9.61, 6.29, 14.41], [-11.22, 1.6, 14.34], [-8.18, 1.3, 14.96], [-12.2, 6.7, 15.16], [-9.76, 3.75, 15.3], [-8.51, 8.5, 15.45], [-7.03, 3.76, 15.68], [-11.01, 8.53, 16.33], [-10.6, 1.66, 16.67], [-9.39, 5.85, 16.78], [-11.56, 6.18, 17.92], [-8.27, 1.29, 18.03], [-13.03, 8.66, 18.03], [-9.53, 3.74, 18.01], [-9.09, 8.15, 18.0], [-1.36, 2.21, 17.95], [-5.39, 3.08, 30.71], [-4.96, 5.18, 30.81], [-4.96, 5.18, 28.62], [-5.39, 3.08, 28.64], [-5.39, 3.08, 26.48], [-4.96, 5.18, 26.48], [-4.97, 5.18, 24.32], [-5.39, 3.08, 24.31], [-5.39, 3.09, 22.2], [-4.97, 5.18, 22.13], [-4.95, 5.2, 20.06], [-5.37, 3.1, 19.97], [-7.96, 1.4, 30.71], [-7.53, 3.5, 30.81], [-7.53, 3.5, 28.62], [-7.96, 1.4, 28.64], [-7.96, 1.4, 26.48], [-7.53, 3.5, 26.48], [-7.54, 3.5, 24.32], [-7.95, 1.4, 24.31], [-7.95, 1.4, 22.16], [-7.52, 3.5, 22.12], [-7.53, 3.51, 20.02], [-7.94, 1.4, 20.02], [-1.09, 2.24, 30.71], [-11.83, 4.34, 30.81], [-11.83, 4.34, 28.62], [-1.09, 2.24, 28.64], [-1.09, 2.24, 26.48], [-11.83, 4.34, 26.48], [-11.82, 4.34, 24.33], [-1.08, 2.24, 24.32], [-1.08, 2.24, 22.22], [-11.82, 4.33, 22.16], [-11.82, 4.32, 20.08], [-1.04, 2.21, 19.99], [-3.66, 0.56, 30.71], [-3.24, 2.66, 30.81], [-3.24, 2.66, 28.62], [-3.66, 0.56, 28.64], [-3.66, 0.56, 26.48], [-3.24, 2.66, 26.48], [-3.24, 2.66, 24.34], [-3.66, 0.56, 24.31], [-3.66, 0.56, 22.19], [-3.24, 2.66, 22.19], [-3.23, 2.66, 20.18], [-3.67, 0.58, 19.99], [-8.84, 8.11, 30.71], [-5.81, 0.98, 30.81], [-5.81, 0.98, 28.62], [-8.84, 8.11, 28.64], [-8.84, 8.12, 26.48], [-5.81, 0.98, 26.48], [-5.81, 0.98, 24.32], [-8.84, 8.12, 24.31], [-8.84, 8.11, 22.16], [-5.81, 0.99, 22.13], [-5.8, 0.99, 20.04], [-8.85, 8.12, 20.04], [-13.13, 8.95, 30.71], [-10.1, 1.82, 30.81], [-10.1, 1.82, 28.62], [-13.13, 8.95, 28.64], [-13.13, 8.96, 26.48], [-10.1, 1.82, 26.48], [-10.1, 1.82, 24.32], [-13.13, 8.95, 24.32], [-13.12, 8.94, 22.19], [-10.1, 1.81, 22.16], [-10.12, 1.8, 20.08], [-13.13, 8.93, 20.06], [-4.54, 7.27, 30.71], [-1.51, 0.14, 30.81], [-1.51, 0.14, 28.62], [-4.54, 7.27, 28.64], [-4.54, 7.28, 26.48], [-1.51, 0.14, 26.48], [-1.51, 0.14, 24.33], [-4.54, 7.27, 24.31], [-4.55, 7.28, 22.18], [-1.52, 0.14, 22.17], [-1.51, 0.15, 20.11], [-4.54, 7.28, 20.0], [-7.11, 5.6, 30.71], [-6.69, 7.69, 30.81], [-6.69, 7.7, 28.62], [-7.11, 5.6, 28.64], [-7.11, 5.6, 26.48], [-6.69, 7.69, 26.48], [-6.69, 7.69, 24.32], [-7.11, 5.6, 24.3], [-7.12, 5.6, 22.15], [-6.69, 7.7, 22.13], [-6.69, 7.71, 20.03], [-7.1, 5.62, 19.96], [-11.41, 6.43, 30.71], [-10.98, 8.53, 30.81], [-10.98, 8.53, 28.62], [-11.41, 6.44, 28.64], [-11.41, 6.44, 26.48], [-10.98, 8.53, 26.48], [-10.98, 8.53, 24.32], [-11.4, 6.43, 24.31], [-11.4, 6.43, 22.18], [-10.98, 8.53, 22.15], [-10.99, 8.52, 20.08], [-11.41, 6.4, 19.99], [-2.82, 4.76, 30.71], [-2.39, 6.86, 30.81], [-2.39, 6.86, 28.62], [-2.82, 4.76, 28.64], [-2.82, 4.76, 26.48], [-2.39, 6.85, 26.48], [-2.39, 6.86, 24.33], [-2.82, 4.76, 24.32], [-2.81, 4.76, 22.2], [-2.39, 6.85, 22.16], [-2.41, 6.83, 20.1], [-2.82, 4.75, 20.06], [-9.68, 3.92, 30.71], [-9.26, 6.02, 30.81], [-9.26, 6.02, 28.62], [-9.68, 3.92, 28.64], [-9.68, 3.92, 26.48], [-9.26, 6.02, 26.48], [-9.25, 6.02, 24.31], [-9.67, 3.92, 24.31], [-9.67, 3.92, 22.16], [-9.26, 6.02, 22.14], [-9.27, 6.02, 20.04], [-9.67, 3.91, 20.04]], "largest_force_eV_per_A": 0.028}, "notes_on_the_results": {"warnings": ["The joined cell has rearranged, moving an atom of Pt in Pt₃Ge by 2.3 Å, and another search could end elsewhere."]}, "run_times": ["structure search with the learned potential PET-MAD and D3 (212 atoms): 684 s on 16 vCPUs (AMD EPYC).", "r²SCAN+rVV10 relaxation of a slab in our DFT code, 3 runs (80 to 212 atoms): 77 to 1,400 s each on 16 vCPUs (AMD EPYC, Intel Xeon).", "r²SCAN+rVV10 single point of a slab in our DFT code (212 atoms): 369 s on 60 vCPUs (Intel Xeon).", "r²SCAN+rVV10 single point of a slab in our DFT code, 2 runs (80 to 132 atoms): 207 to 226 s each on 16 vCPUs (AMD EPYC, Intel Xeon)."]}